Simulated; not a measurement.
{"formula": "K2CoSi3O8", "space_group": "P1", "property": "effective masses", "method": {"name": "r²SCAN+U without spin–orbit coupling or phonons, as the bare bands' conductivity masses, averaged over each edge's carriers at 300 K", "program": "The DFT code and BoltzTraP2 26.3.1"}, "notes": ["A carrier's mass is the harmonic mean over directions.", "The distance to the next band is the least at one k-point, among the states within 0.1 eV of the edge.", "A density-of-states mass is that of one band with both spins which would hold as many carriers.", "The moments are held in their order, which a real crystal may have lost at 300 K. Another order, even of nearly the same energy, can halve or double a heavy mass.", "Values are capped at 50 mₑ. A heavier mass is only rough, and the interpolation's noise can make it far too light.", "These masses can depend strongly on the U, and with the same U two codes differed by a quarter in one of our tests. Real carriers in such a crystal may hop as small polarons, which are left out.", "Coordinates of k are in the reciprocal axes of the conventional cell.", "The remaining notes are on the crystal's structure and ground state.", "In our tests on oxides, the gap in r²SCAN with a U missed measured ones by 0.5 eV on average, and was about as often too wide as too narrow.", "r²SCAN+U can choose the wrong magnetic order, or give one to a crystal that really has none."], "caution": "Some of these results are doubtful; see the notes after them.", "values": {"electron_mass_mₑ": 0.49, "electron_masses_by_direction_mₑ": {"at 11° from [11−1]": 0.48, "at 20° from the normal to the bc plane": 0.49, "at 19° from [011]": 0.5}, "electron_density_of_states_mass_mₑ": 0.31, "effective_density_of_conduction_states_at_300_K_per_cm3": 4.3e+18, "conduction_bottom_at": "Γ", "distance_to_the_next_conduction_band_of_its_spin_eV": 2.96, "distance_to_the_conduction_bottom_of_the_other_spin_eV": 0.11, "hole_mass_mₑ": 47, "hole_masses_by_direction_mₑ": {"at 17° from the normal to the ac plane": 32, "at 17° from c": 41, "at 16° from the normal to the bc plane": "over 50"}, "hole_density_of_states_mass_mₑ": 14, "effective_density_of_valence_states_at_300_K_per_cm3": 1.3e+21, "valence_top_at": "zone-boundary point k = (0, 0.5, 0)", "distance_to_the_next_valence_band_of_its_spin_eV": 0.18, "distance_to_the_valence_top_of_the_other_spin_eV": 0.61}, "structure": {"cell": {"a": 5.155, "b": 6.748, "c": 6.775, "alpha": 85.47, "beta": 68.78, "gamma": 67.56}, "sites": [["K", "1a", 0, 0, 0], ["K", "1a", 0.4545, 0.5968, 0.3903], ["Co", "1a", 0.1616, 0.1803, 0.4252], ["Si", "1a", 0.3355, 0.3929, 0.9527], ["Si", "1a", 0.6629, 0.0104, 0.6046], ["Si", "1a", 0.8017, 0.5908, 0.8022], ["O", "1a", 0.3784, 0.2592, 0.1483], ["O", "1a", 0.404, 0.964, 0.5645], ["O", "1a", 0.4626, 0.5879, 0.9301], ["O", "1a", 0.5246, 0.2495, 0.7292], ["O", "1a", 0.7638, 0.8422, 0.7814], ["O", "1a", 0.9437, 0.005, 0.3981], ["O", "1a", 0.967, 0.4646, 0.5771], ["O", "1a", 0.9807, 0.5035, 0.9713]], "relaxed_in": "r²SCAN+U (U = 2.3 eV on Co)", "starting_structure": "a guess, made by putting other elements into another crystal's structure, and relaxing or resizing it with learned potentials"}, "ground_state": {"method": "r²SCAN+U", "program": "dft", "energy_above_hull_meV_per_atom": 0, "magnetic_order": "ferromagnetic", "kind_of_order_is_decided_in_this_method": false}, "notes_on_the_results": {"notes": ["Holes, whose edge lies at the zone-boundary point k = (0, 0.5, 0): 32.0 mₑ at 17° from the normal to the ac plane, 41.2 at 17° from c and 120 at 16° from the normal to the bc plane, with a harmonic mean of 46.9. Their density-of-states mass, that of one band with both spins which would hold as many carriers as all their valleys do, is 13.6 mₑ. At the edge's own wavevector, the next band of its spin lies 0.31 eV lower. Among the states within 0.1 eV of the edge, that vertical distance falls to about 0.18 eV. The other spin's edge lies about 0.61 eV lower.", "The remaining notes are on the crystal's structure and ground state.", "The magnetic order is undecided, since the lowest states are too close to rank with confidence.", "The gap depends on the order: in r²SCAN+U and on the same k-points, another state, with opposed spins and no net moment, has a gap that is 0.08 eV wider."], "on_the_method": {"known_error": "We have no test on magnets or on bands as narrow as its holes', whose masses depend strongly on the functional and the U, and whose real carriers often hop as small polarons."}}, "run_times": {"this_property": ["r²SCAN+U single point with band energies, 5 runs (14 atoms, 240 k-points, spin-polarised): from 35 s (bands at 220 k-points) to 71 s (bands at 320 k-points) on 16 vCPUs, summing to 4.2 min.", "BoltzTraP2, band interpolation and Boltzmann transport (14 atoms, 4 bands, 458 irreducible k-points): 7 s on 4 vCPUs (AMD EPYC).", "Together these used 68 vCPU-minutes."]}}